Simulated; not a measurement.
{"formula": "Cm6OsO12", "space_group": "R-3", "property": "relaxed structure and formation energy", "method": {"name": "r²SCAN", "program": "dft", "known_error": "On compounds of Pa to Cm in our tests, with or without rVV10, it missed over 50 measured formation enthalpies by 0.07 to 0.08 eV per atom and 147 volumes by 2.2% on average."}, "notes": ["DFT took every step of the relaxation. No distortion of lower symmetry was looked for, except any that an order of spins or orbitals brings, so the crystal may be unstable against one.", "The values with spin–orbit coupling rest on a further run, with no atom moved and the spins started along c. All the others leave it out. With Pa to Cm we haven't tested the coupling's effect on the formation energy against measurement, and it can differ much between functionals and between programs.", "The hull is built from a list of measured and predicted phases of these elements, in the same method. Most of those were relaxed by a learned potential and then loosely by DFT, which in a few left the potential's cell as it was.", "In our tests the cohesive energies of 22 transition metals missed by 0.4 eV per atom on average, and a compound carries its elements' errors in proportion.", "In our tests the cohesive energies of Th to Cm missed by up to 1 eV per atom.", "The density takes Cm's mass number as 247.", "The states at the Fermi level are averaged over about 0.1 eV.", "A label such as O1 counts that element's sites, in the structure's order.", "Our list of phases has no other structure of this formula, so none was compared.", "Nearly all the compounds of Cm from which the hull is built are copies of like elements' compounds, so a missing competing phase is likelier than usual.", "Curium has no stable isotope, so this crystal is radioactive.", "Without a U, r²SCAN can turn an insulating oxide or halide with moments into a metal.", "The magnetic orders were compared without spin–orbit coupling, which is strong on Os, and can change which is lowest.", "r²SCAN can give a metal moments that are too large, or that the real one lacks, and can choose the wrong order."], "caution": "Some of these results are doubtful; see the notes after them.", "structure": {"cell": {"a": 10.023, "c": 9.527}, "sites": [["Cm", "18f", 0.0483, 0.2585, 0.65], ["Os", "3a", 0, 0, 0], ["O", "18f", 0.0366, 0.2239, 0.4012], ["O", "18f", 0.0412, 0.1857, 0.8921]], "relaxed_in": "r²SCAN", "before_relaxation": {"source": "a guess, made by putting other elements into another crystal's structure, with its cell estimated from like compounds, by learned potentials and a fit to DFT's volumes", "space_group": "R-3", "cell": {"a": 10.045, "c": 9.61}, "sites": [["Cm", "18f", 0.0446, 0.2557, 0.6446], ["Os", "3a", 0, 0, 0], ["O", "18f", 0.0353, 0.225, 0.4023], ["O", "18f", 0.0403, 0.1822, 0.8908]]}}, "values": {"formation_energy_eV_per_atom": -3.056, "energy_above_hull_meV_per_atom": 0, "cohesive_energy_eV_per_atom": 6.47, "band_gap_eV": 0.0, "states_at_fermi_level_per_eV_per_atom": 0.67, "unenhanced_sommerfeld_coefficient_mJ_per_K2_per_mol_of_atoms": 1.58, "density_g_per_cm3": 11.21, "volume_Å3_per_atom": 14.54, "magnetic_order": "antiferromagnetic", "kind_of_order_is_decided_in_this_method": true, "net_moment_μB_per_formula_unit": 0.0, "formation_energy_with_spin_orbit_eV_per_atom": -3.058, "band_gap_with_spin_orbit_eV": 0.0, "states_at_fermi_level_with_spin_orbit_per_eV_per_atom": 0.51, "dimensions_of_bonding": 3, "is_polar": false, "nearest_neighbours_Å": {"Os–O": 1.98, "Cm–O": 2.26}, "neighbours": {"Cm": "7 O at 2.26 to 2.63 Å", "Os": "6 O at 1.98 Å [OsO₆ octahedron, angles 84 to 96°]", "O1": "4 Cm at 2.26 to 2.39 Å", "O2": "1 Os at 1.98 Å and 3 Cm (1 at 2.41, 1 at 2.47 and 1 at 2.63 Å)"}, "shortest_distances_of_other_pairs_Å": {"Cm–Os": 3.64, "Cm–Cm": 3.65}, "lowest_mixture_of_other_formulas": [{"formula": "Cm3OsO7", "space_group": "Pna2_1", "share_of_atoms": 0.579, "formation_energy_eV_per_atom": -2.834, "structure_is_by_analogy": true}, {"formula": "Cm7O12", "space_group": "R-3", "share_of_atoms": 0.333, "formation_energy_eV_per_atom": -3.306, "structure_is_by_analogy": true}, {"formula": "Cm2O3", "space_group": "Ia-3", "share_of_atoms": 0.088, "formation_energy_eV_per_atom": -3.499, "structure_is_by_analogy": true}], "energy_above_that_mixture_meV_per_atom": -6}, "notes_on_the_results": {"notes": ["Through its 7 O, Cm shares edges with 8 Cm and 1 Os, and corners with 2 Cm and 1 Os. Through its 6 O, Os shares edges with 6 Cm, and corners with 6 Cm.", "The formation energy is relative to antiferromagnetic distorted double hcp Cm, hcp Os and O₂ molecules.", "The relaxed crystal is itself among the listed phases, one built by analogy with a form of Sm₆OsO₁₂.", "Its Fermi level lies less than 0.1 eV below a gap of about 1.4 eV, with 2 holes between them for every 38 atoms.", "Spin–orbit coupling's change in the states at the Fermi level is so large that it may come from a sharp peak in the density of states, and is then unreliable."]}, "run_times": {"relaxation_and_ground_state": ["r²SCAN single point (19 atoms, 54 k-points, spin-polarised): 86 s on 4 vCPUs (Intel Xeon).", "r²SCAN single point, 24 runs (spin-polarised): from 10 s to 2.7 min (both of those: 19 atoms, 5×5×5 k-mesh, light settings) on 16 vCPUs, summing to 33 min.", "r²SCAN relaxation, 4 runs (spin-polarised): from 2.7 min (19 atoms, 160 k-points, 7 steps) to 13 min (38 atoms, 162 k-points, 7 steps) on 16 vCPUs, summing to 22 min.", "r²SCAN single point with band energies (38 atoms, 162 k-points, bands at 90 k-points, spin-polarised): 3.1 min on 16 vCPUs (Intel Xeon).", "r²SCAN single point with density of states (38 atoms, 50 k-points, 400-point k-mesh for the density of states, spin-polarised): 1.8 min on 16 vCPUs (Intel Xeon).", "r²SCAN+SOC single point with density of states (38 atoms, 50 k-points, 400-point k-mesh for the density of states): 14 min on 16 vCPUs (AMD EPYC).", "Together these used 20 vCPU-hours."]}}